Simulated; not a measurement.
{"formula": "Au2In2Sn", "space_group": "Cmcm", "property": "Bader charges", "method": {"name": "r²SCAN, with Bader's analysis of the density", "program": "our DFT code", "known_error": "In our tests on over 100 crystals, our DFT code's and VASP's mean charges of an element differed by 0.01 e in the median, and by about 0.3 e at most, in perchlorates, where our DFT code's match a calculation with all the electrons."}, "notes": ["Sites are numbered by element in the order of the structure's list, and are given only where an element's atoms differ by 0.05 e or more.", "A Bader charge is not an oxidation state: in a salt it's usually smaller, and in an alloy it also counts how the atoms share the space.", "Our own script averages the atoms' charges, and gives any maximum of the density on a bond between two like atoms of a non-metal or metalloid to those atoms.", "Electrons between the atoms, as in an electride, count as an atom's unless the density has a maximum there.", "The values leave out spin–orbit coupling."], "structure": {"cell": {"a": 4.742, "b": 21.569, "c": 4.761}, "sites": [["Au", "4c", 0, 0.0348, 0.25], ["Au", "4c", 0, 0.3233, 0.25], ["In", "4c", 0, 0.7497, 0.25], ["In", "4c", 0, 0.8992, 0.25], ["Sn", "4c", 0, 0.5998, 0.25]], "relaxed_in": "r²SCAN", "starting_structure": "a calculated one from the Alexandria database"}, "values": {"mean_charges_e": {"Au": -0.9, "In": 0.62, "Sn": 0.55}, "charges_of_unlike_sites_e": {"Au1": -0.71, "Au2": -1.08, "In1": 0.56, "In2": 0.68}, "mean_basin_volumes_Å3": {"Au": 26.5, "In": 21.7, "Sn": 25.4}}, "ground_state": {"method": "r²SCAN", "program": "our DFT code", "energy_above_hull_meV_per_atom": 32, "magnetic_order": "none"}, "notes_on_the_results": {"notes": ["The remaining notes are on the crystal's structure and ground state.", "The crystal's relaxation began in space group P2_1/m with 10 atoms in the primitive cell, and ended within 0.03 Å of the higher symmetry of space group Cmcm."]}, "run_times": {"this_property": ["Our DFT code, r²SCAN single point with Bader charges (10 atoms, 396 k-points): 22 s on 16 vCPUs (AMD EPYC)."]}}